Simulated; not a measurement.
{"formula": "Cs3Ba(AsO4)2", "space_group": "C2/m", "property": "orbital make-up of the electronic states", "method": {"name": "r²SCAN, with Löwdin's projections of the states", "program": "our DFT code", "known_error": "In our tests on 61 crystals, our DFT code and VASP agreed within 0.05 eV on a centre and 1 point on a share nine times in ten, but another choice of orbitals often changes a share by 10 to 60% of itself, and typically moves a centre by 0.1 eV, or by 0.3 for an early metal's d and 0.7 for a metal's p."}, "notes": ["Our DFT code projects the states on free atoms' orbitals, made orthogonal by Löwdin's method, and our own script averages over energy, so counts and shares are approximate.", "A shell's centre is the mean energy of the middle 80% of its filled states, over all its element's atoms, and its marks are the means around their 10% and 90% points. Its count includes its share of the bonds, so a formally empty shell has one too.", "What a shell has below the lowest energy that is counted, as in the 2s bands of N, O and F, is left out, so its count can be short.", "Energies are from the valence-band top, and states are counted down to −12 eV, or −17 for Cs 5p, Ba 5p and As 4s. A shell may have gaps between its marks, so its centre is a mean and needn't be a level. Weight in a distant band can pull a mark far out, and the centre too.", "The shares of the highest filled and the lowest empty state are means over any states that are degenerate with them. Those within 0.3 eV can differ, since a flatter band nearby can outweigh that state.", "The rest of the states lies in shells that aren't named, such as most elements' outer s, or in no orbital, as between the atoms. Most metals' empty p shells aren't projected on, so their neighbours' counts and shares take in part of that weight.", "The empty d shell of Ba is projected on for the shares, and not for the counts.", "The empty d shell of Cs isn't projected on, so the other atoms' shares take in part of that weight.", "The d shell of Ba is wide enough to take in part of the neighbours' states, so its weight in the filled states can be too high.", "These states are calculated without spin–orbit coupling, which would split Ba 5p and Cs 5p.", "The remaining notes are on the crystal's structure and ground state.", "Where the moments lie on non-metals, the gap in r²SCAN can be far narrower than a hybrid functional's.", "r²SCAN can choose the wrong magnetic order, or give one to a crystal that really has none."], "caution": "The crystal's structure or ground state is in some doubt; see the notes after the results.", "structure": {"cell": {"a": 11.137, "b": 6.405, "c": 8.202, "beta": 98.84}, "sites": [["Cs", "2a", 0, 0, 0], ["Cs", "4i", 0.3226, 0, 0.3038], ["Ba", "2c", 0, 0, 0.5], ["As", "4i", 0.3569, 0, 0.7611], ["O", "4i", 0.2034, 0, 0.7229], ["O", "4i", 0.394, 0, 0.9731], ["O", "8j", 0.0872, 0.2842, 0.319]], "relaxed_in": "r²SCAN", "starting_structure": "a calculated one from the Alexandria database"}, "values": {"filled_shells": {"Cs 5p": {"electrons_per_atom": 5.9, "centre_eV": -6.16, "lower_mark_eV": -6.5, "upper_mark_eV": -5.5}, "Ba 5p": {"electrons_per_atom": 5.9, "centre_eV": -10.24, "lower_mark_eV": -10.4, "upper_mark_eV": -8.1}, "As 4s": {"electrons_per_atom": 0.5, "centre_eV": -7.23, "lower_mark_eV": -8.3, "upper_mark_eV": -6.5}, "As 4p": {"electrons_per_atom": 1.2, "centre_eV": -3.64, "lower_mark_eV": -4.8, "upper_mark_eV": -2.7}, "O 2p": {"electrons_per_atom": 5.0, "centre_eV": -1.49, "lower_mark_eV": -4.8, "upper_mark_eV": -0.2}}, "shares_within_0.3_eV_of_the_valence_band_top_percent": {"O 2p": 97, "Ba 5d": 1, "the rest": 2}, "shares_within_0.3_eV_of_the_conduction_band_bottom_percent": {"O 2p": 94, "As 4p": 1, "Ba 5d": 1, "the rest": 4}, "shares_of_the_highest_filled_state_percent": {"O 2p": 97, "the rest": 2}, "shares_of_the_lowest_empty_state_percent": {"O 2p": 92, "As 4p": 2, "Ba 5d": 2, "the rest": 5}, "other_spins_edge_below_the_valence_band_top_eV": 0.08, "other_spins_edge_above_the_conduction_band_bottom_eV": 3.54, "top_and_bottom_have_opposite_spins": false}, "ground_state": {"method": "r²SCAN", "program": "our DFT code", "energy_above_hull_meV_per_atom": 61, "magnetic_order": "ferromagnetic", "kind_of_order_is_decided_in_this_method": false}, "notes_on_the_results": {"notes": ["The highest energy at which Cs 5p holds most of the states is −5.80 eV, and the next band begins 1.45 eV above that. The highest energy at which Ba 5p holds most of the states is −10.10 eV, and the next band begins 2.50 eV above that.", "The remaining notes are on the crystal's structure and ground state.", "The crystal's relaxation began in space group P-3m1 with 14 atoms in the primitive cell, and didn't keep that symmetry.", "The magnetic order is undecided, since the lowest states are too close to rank with confidence.", "The gap depends on the order: in r²SCAN and on the same k-points, another state, with opposed spins and no net moment, has a gap that is 0.08 eV wider."]}, "run_times": {"this_property": ["Our DFT code, r²SCAN single point with density of states, 2 runs (28 atoms, 36 k-points, 315-point k-mesh for the density of states, spin-polarised): 2.9 to 3.9 min each on 16 vCPUs (Intel Xeon).", "Of these, the runs added for the analysis of the shells (methods run: r²SCAN) used 63 vCPU-minutes.", "Of these, the runs added for the analysis of the band edges (methods run: r²SCAN) used 47 vCPU-minutes.", "A calculation may also rest on runs that weren't added for it."]}}